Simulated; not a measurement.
{"series": "Ions by the loss of H from WH₆₋ₙClₙ, in the gas", "what_changes": "the number of H ligands that Cl replaces, n", "about": "These values are gathered from the members' own records, and the series may have further members that aren't given here. A pair of members is compared in the methods that have both. The methods disagree on it if two put it in opposite orders, each by more than any stated margin, and it's otherwise too close to tell if one is within that margin. Signs are counted likewise. A percentage is null where the mean size is within the margin. Agreement between methods doesn't show that they're right.", "quantities": [{"quantity": "the threshold at 0 K of dissociative attachment, with the electron on what is lost, in eV", "methods_and_checks": ["A threshold is the least energy that an electron has to bring for the parts at rest, with no barrier or resonance calculated, and a negative one means that the step gives out energy. Single points in PySCF, in a triple-zeta basis with diffuse functions (quadruple zeta for CCSD(T)), on ωB97X-D3(BJ) structures, with a shared spin–orbit shift and, unless the value is vertical, zero-point energy. A member may never have been made. Each ion has the lowest form that any start reached. Other isomers weren't searched for, and may lie lower. Thresholds of attachment aren't checked against measurements."], "members": [{"member": "e⁻ + WH6 → WH5 + H⁻", "ωB97M-V": 1.93, "PBE0-D3(BJ)": 2.09, "r²SCAN-D4": 2.04, "B2GP-PLYP-D3(BJ)": 2.18, "CCSD(T)": 2.04}, {"member": "e⁻ + WH2Cl4 → WHCl4 + H⁻", "ωB97M-V": 1.11, "PBE0-D3(BJ)": 1.33, "r²SCAN-D4": 1.37, "B2GP-PLYP-D3(BJ)": 1.47, "CCSD(T)": 1.3}, {"member": "e⁻ + WHCl5 → WCl5 + H⁻", "ωB97M-V": 0.47, "PBE0-D3(BJ)": 0.72, "r²SCAN-D4": 0.76, "B2GP-PLYP-D3(BJ)": 0.82, "CCSD(T)": 0.63}], "agreement": {"margin": 0.05, "all methods": {"on_each_member's_sign": {"agree": 3, "disagree": 0}, "on_each_pair's_order": {"agree": 3, "disagree": 0}}, "PBE0-D3(BJ) against ωB97M-V": {"on_each_member's_sign": {"agree": 3, "disagree": 0}, "on_each_pair's_order": {"agree": 3, "disagree": 0}, "mean_difference": 0.21, "mean_absolute_difference_as_percent_of_the_mean_size": 17.9, "mean_absolute_difference_in_changes_between_members_as_percent_of_their_mean_size": 6.2}, "r²SCAN-D4 against ωB97M-V": {"on_each_member's_sign": {"agree": 3, "disagree": 0}, "on_each_pair's_order": {"agree": 3, "disagree": 0}, "mean_difference": 0.22, "mean_absolute_difference_as_percent_of_the_mean_size": 18.8, "mean_absolute_difference_in_changes_between_members_as_percent_of_their_mean_size": 12.3}, "B2GP-PLYP-D3(BJ) against ωB97M-V": {"on_each_member's_sign": {"agree": 3, "disagree": 0}, "on_each_pair's_order": {"agree": 3, "disagree": 0}, "mean_difference": 0.32, "mean_absolute_difference_as_percent_of_the_mean_size": 27.4, "mean_absolute_difference_in_changes_between_members_as_percent_of_their_mean_size": 7.5}, "CCSD(T) against ωB97M-V": {"on_each_member's_sign": {"agree": 3, "disagree": 0}, "on_each_pair's_order": {"agree": 3, "disagree": 0}, "mean_difference": 0.153, "mean_absolute_difference_as_percent_of_the_mean_size": 13.1, "mean_absolute_difference_in_changes_between_members_as_percent_of_their_mean_size": 5.5}}}, {"quantity": "the threshold at 0 K of dissociative ionisation, in eV", "methods_and_checks": ["A threshold is the least energy that an electron has to bring for the parts at rest, with no barrier or resonance calculated, and a negative one means that the step gives out energy. Single points in PySCF, in a triple-zeta basis with diffuse functions (quadruple zeta for CCSD(T)), on ωB97X-D3(BJ) structures, with a shared spin–orbit shift and, unless the value is vertical, zero-point energy. A member may never have been made. Each ion has the lowest form that any start reached. Other isomers weren't searched for, and may lie lower. The check that follows covers only the members that are marked as within it. On 16 measured thresholds of dissociative ionisation (of halomethanes, three hydrides and three carbonyls), ωB97M-V is off by a mean of 0.25 eV (2.1%), which passes the limit of 3% that was set beforehand, as do its trends."], "members": [{"member": "e⁻ + WH6 → WH5⁺ (rearranged) + H + 2 e⁻", "note": "WH5⁺ has 1 new H–H contact at a bonding distance (0.83 Å). So this value isn't comparable with an intact ion's.", "ωB97M-V": 11.2, "PBE0-D3(BJ)": 11.16, "r²SCAN-D4": 11.29, "B2GP-PLYP-D3(BJ)": 11.22, "CCSD(T)": 11.3}, {"member": "e⁻ + WH2Cl4 → WHCl4⁺ + H + 2 e⁻", "ωB97M-V": 10.19, "PBE0-D3(BJ)": 10.02, "r²SCAN-D4": 9.99, "B2GP-PLYP-D3(BJ)": 9.97, "CCSD(T)": 10.17}, {"member": "e⁻ + WHCl5 → WCl5⁺ + H + 2 e⁻", "ωB97M-V": 10.06, "PBE0-D3(BJ)": 9.85, "r²SCAN-D4": 9.77, "B2GP-PLYP-D3(BJ)": 9.73, "CCSD(T)": 9.97}], "agreement": {"margin": 0.05, "all methods": {"on_each_member's_sign": {"agree": 3, "disagree": 0}, "on_each_pair's_order": {"agree": 3, "disagree": 0}}, "PBE0-D3(BJ) against ωB97M-V": {"on_each_member's_sign": {"agree": 3, "disagree": 0}, "on_each_pair's_order": {"agree": 3, "disagree": 0}, "mean_difference": -0.14, "mean_absolute_difference_as_percent_of_the_mean_size": 1.3, "mean_absolute_difference_in_changes_between_members_as_percent_of_their_mean_size": 14.9}, "r²SCAN-D4 against ωB97M-V": {"on_each_member's_sign": {"agree": 3, "disagree": 0}, "on_each_pair's_order": {"agree": 3, "disagree": 0}, "mean_difference": -0.133, "mean_absolute_difference_as_percent_of_the_mean_size": 1.8, "mean_absolute_difference_in_changes_between_members_as_percent_of_their_mean_size": 33.3}, "B2GP-PLYP-D3(BJ) against ωB97M-V": {"on_each_member's_sign": {"agree": 3, "disagree": 0}, "on_each_pair's_order": {"agree": 3, "disagree": 0}, "mean_difference": -0.177, "mean_absolute_difference_as_percent_of_the_mean_size": 1.8, "mean_absolute_difference_in_changes_between_members_as_percent_of_their_mean_size": 30.7}, "CCSD(T) against ωB97M-V": {"on_each_member's_sign": {"agree": 3, "disagree": 0}, "on_each_pair's_order": {"agree": 3, "disagree": 0}, "mean_difference": -0.00333, "mean_absolute_difference_as_percent_of_the_mean_size": 0.7, "mean_absolute_difference_in_changes_between_members_as_percent_of_their_mean_size": 16.7}}}, {"quantity": "the threshold at 0 K of dissociative attachment, with the electron on what remains, in eV", "methods_and_checks": ["A threshold is the least energy that an electron has to bring for the parts at rest, with no barrier or resonance calculated, and a negative one means that the step gives out energy. Single points in PySCF, in a triple-zeta basis with diffuse functions (quadruple zeta for CCSD(T)), on ωB97X-D3(BJ) structures, with a shared spin–orbit shift and, unless the value is vertical, zero-point energy. A member may never have been made. Each ion has the lowest form that any start reached. Other isomers weren't searched for, and may lie lower. Thresholds of attachment aren't checked against measurements."], "members": [{"member": "e⁻ + WH6 → WH5⁻ + H", "ωB97M-V": 1.2, "PBE0-D3(BJ)": 1.34, "r²SCAN-D4": 1.42, "B2GP-PLYP-D3(BJ)": 1.39, "CCSD(T)": 1.36}, {"member": "e⁻ + WH2Cl4 → WHCl4⁻ + H", "ωB97M-V": -1.36, "PBE0-D3(BJ)": -1.1, "r²SCAN-D4": -0.86, "B2GP-PLYP-D3(BJ)": -1.02, "CCSD(T)": -1.14}, {"member": "e⁻ + WHCl5 → WCl5⁻ + H", "ωB97M-V": -2.34, "PBE0-D3(BJ)": -1.99, "r²SCAN-D4": -1.68, "B2GP-PLYP-D3(BJ)": -1.94, "CCSD(T)": -2.1}], "agreement": {"margin": 0.05, "all methods": {"on_each_member's_sign": {"agree": 3, "disagree": 0}, "on_each_pair's_order": {"agree": 3, "disagree": 0}}, "PBE0-D3(BJ) against ωB97M-V": {"on_each_member's_sign": {"agree": 3, "disagree": 0}, "on_each_pair's_order": {"agree": 3, "disagree": 0}, "mean_difference": 0.25, "mean_absolute_difference_as_percent_of_the_mean_size": 15.3, "mean_absolute_difference_in_changes_between_members_as_percent_of_their_mean_size": 5.9}, "r²SCAN-D4 against ωB97M-V": {"on_each_member's_sign": {"agree": 3, "disagree": 0}, "on_each_pair's_order": {"agree": 3, "disagree": 0}, "mean_difference": 0.46, "mean_absolute_difference_as_percent_of_the_mean_size": 28.2, "mean_absolute_difference_in_changes_between_members_as_percent_of_their_mean_size": 12.4}, "B2GP-PLYP-D3(BJ) against ωB97M-V": {"on_each_member's_sign": {"agree": 3, "disagree": 0}, "on_each_pair's_order": {"agree": 3, "disagree": 0}, "mean_difference": 0.31, "mean_absolute_difference_as_percent_of_the_mean_size": 19.0, "mean_absolute_difference_in_changes_between_members_as_percent_of_their_mean_size": 5.9}, "CCSD(T) against ωB97M-V": {"on_each_member's_sign": {"agree": 3, "disagree": 0}, "on_each_pair's_order": {"agree": 3, "disagree": 0}, "mean_difference": 0.207, "mean_absolute_difference_as_percent_of_the_mean_size": 12.7, "mean_absolute_difference_in_changes_between_members_as_percent_of_their_mean_size": 2.3}}}]}